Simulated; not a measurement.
{"formula": "CsAgCl2", "space_group": "Cmcm", "property": "point defect", "of": {"defect": "Gd on Ag's site"}, "method": {"name": "r²SCAN+rVV10 supercell at one k-point, searched from several starting structures in PBEsol, corrected for its size, and set against HSE06's band edges, with the 4f electrons of Gd held in the core, as many as Gd³⁺ has", "program": "VASP 6.6.1, with our DFT code for the band edges and the permittivity, and pydefect 0.10.1 for the correction", "known_error": "This sort of defect wasn't checked systematically, but donors' levels deeper than 0.1 eV were 0.4 eV from measured ones on average, and anion vacancies' 0.6 eV; any level at which the 4f shell of Gd gains or loses an electron is missing, and so is any charge that needs one; formation energies were 0.5 eV off for Schottky and Frenkel pairs, nearly all in halides, and a like calculation of neutral oxygen vacancies was 0.8 eV off."}, "notes": ["Charges from +2 to 0 were calculated, in a supercell of 48 atoms whose images lie 11.2 Å apart. There, at one mean-value k-point, away from Γ, VASP relaxed twelve defect structures with PBEsol, and then, with r²SCAN+rVV10, the best at each charge that the defect held. A relaxation stops, often at its first step in the second functional, once it is predicted to gain under 4 meV more in the first or 8 meV in the second, and that gain is counted. One that runs out of steps may have up to 50 meV left. The size correction (after Kumagai and Oba) uses a static permittivity of 6.0 to 9.3 by axis.", "Only the nearest neighbours are listed, so longer bonds may be left out.", "The remaining notes are on the crystal's structure and ground state.", "r²SCAN+rVV10 puts Cu's and Ag's filled d levels too high, so such a compound's gap is typically 1 to 2 eV too narrow, and can close."], "caution": "Some of these results are doubtful; see the notes after them.", "structure": {"cell": {"a": 4.348, "b": 19.109, "c": 5.576}, "sites": [["Cs", "4c", 0, 0.0838, 0.25], ["Ag", "4c", 0, 0.3007, 0.25], ["Cl", "4c", 0, 0.4325, 0.25], ["Cl", "4c", 0, 0.724, 0.25]], "relaxed_in": "r²SCAN+rVV10", "starting_structure": "a measured one from the Crystallography Open Database"}, "values": {"stable_charges": null, "transition_levels": null}, "ground_state": {"method": "r²SCAN+rVV10", "program": "our DFT code", "energy_above_hull_meV_per_atom": 0, "magnetic_order": "none"}, "notes_on_the_results": {"notes": ["The band edges are HSE06's, by our DFT code, 3.8 eV apart. Aligned by the mean electrostatic potential, HSE06's valence-band top lies 0.69 eV below r²SCAN+rVV10's, and its conduction-band bottom 0.35 eV above r²SCAN+rVV10's, whose gap is 2.76 eV with the supercell's settings. Unless it is said below, a deep level stays put while those edges move, so its depth changes by that edge's shift.", "The defect's levels aren't settled, since at a charge of 0 the whole cell rearranged. Started from the same rearrangement, the perfect supercell gains nothing that matters in PBEsol, so the rearrangement is the defect's own, and reaches too far for this cell.", "The study goes on without counting those runs of the defect, so none of the numbers below is settled. As the Fermi level rises through the gap, the defect's charge goes from +2 to 0. (+2/0) lies 2.61 eV above the valence-band top and 1.18 eV below the conduction-band bottom. It takes more than one electron at once (negative U), and there the charge +1 lies 0.17 eV higher.", "At a charge of +2, it has 5 Cl at 2.58 to 2.65 Å, where Ag had 5 Cl at 2.52 to 2.83 Å, and lies 0.3 Å off the site. At a charge of 0, it has 5 Cl at 2.61 to 2.83 Å and 2 Ag at 3.07 Å, where Ag had 5 Cl at 2.52 to 2.83 Å, and lies 0.5 Å off the site, and one Ag atom has moved 1.2 Å off its site.", "Formation energy, not settled: 3.47 eV with the Fermi level in mid-gap (−0.32 eV at the valence-band top and 4.91 eV at the conduction-band bottom), under the conditions of growth that favour the defect most, with chemical potentials, counted from the elements at 0 K, of −7.24 eV for Gd and 0.00 eV for Ag, in equilibrium with elemental Ag and solid Cs₃GdCl₆ (structure by analogy). Where the energy is below zero, the defect would form until it had moved the Fermi level.", "At a charge of 0 the defect can capture a hole from the valence-band top, which frees 2.45 eV. Its luminescence isn't settled, since its levels aren't, so these numbers are only for information. The atoms then move, by 8.6 amu^½ Å in mass-weighted distance, and give 0.96 eV to phonons, so the emission peaks at 1.48 eV. Of that relaxation, 0.26 eV is the correction for the cell's size, mostly for the ions' polarisation beyond it. The motion and its forces are only those within the cell. By the forces that set off that motion, the phonons' mean energy is 19 meV, and so the Huang–Rhys factor is 51. That makes the band 0.32 eV wide at half its height in the cold, and 0.54 eV at 300 K. The two states' parabolas cross 0.57 eV up, which is the classical barrier to capture without light. Any error in HSE06's gap passes into these energies. This capture is at the level (+1/0), 2.45 eV above the valence-band top and 1.35 eV below the conduction-band bottom. That isn't among the levels above, since the state at a charge of +1 misses being stable by 0.17 eV where it comes nearest. In that state, with one unpaired electron and 78% of the atoms' spin on two Ag, one Gd and one Cl, it has 5 Cl at 2.58 to 2.75 Å, where Ag had 5 Cl at 2.52 to 2.83 Å, and lies 0.4 Å off the site, and one Ag atom has moved 1.3 Å off its site.", "At a charge of 0 at least one starting structure didn't settle, or rearranged the whole cell, and is left out. The 4f electrons of Gd are held in the core, so any band edge, level or trapping that they would bring is left out. No run was made at a negative charge, since the search stops where PBEsol shows no level of the defect's own for more electrons, so such a state isn't ruled out.", "These further numbers aren't settled. Another state at a charge of 0 isn't counted, since the whole cell rearranged. If it is counted, then by r²SCAN+rVV10's own states, at +2, +1 and 0, (+2/0) lies 1.37 eV below the conduction-band bottom."]}, "run_times": {"this_property": ["Our DFT code, r²SCAN single point, 2 runs (8 atoms): 7 s (40 k-points) and 11 s (160 k-points) on 4 vCPUs (AMD EPYC).", "Our DFT code, r²SCAN single point with band energies, 4 runs (8 atoms, 40 k-points): from 6 s (bands at 10 k-points) to 14 s (bands at 76 k-points) on 4 vCPUs (AMD EPYC), summing to 37 s.", "Our DFT code, HSE06 single point with band energies (8 atoms, 48 k-points, bands at 1 k-point): 39 s on 16 vCPUs (Intel Xeon).", "Our DFT code, r²SCAN single point with band energies (8 atoms, 100 k-points, bands at 4 k-points): 12 s on 4 vCPUs (Intel Xeon).", "Our DFT code, r²SCAN DFPT Γ-point phonons, permittivity and Born charges with their ground state (8 atoms, 40 k-points, further k-points of its own for the field's response): 38 s on 16 vCPUs (Intel Xeon).", "pydefect, finite-size charge corrections, 11 runs: 2 to 3 s each on 4 vCPUs, summing to 26 s.", "Its runs, timed or not, include those on the perfect crystal, and any on an element, but not those behind its hull of competing phases."]}}